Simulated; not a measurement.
{"formula": "Y6C2Te3Se", "space_group": "C2/m", "property": "Bader charges", "method": {"name": "r²SCAN, with Bader's analysis of the density", "program": "our DFT code", "known_error": "In our tests on over 100 crystals, our DFT code's and VASP's mean charges of an element differed by 0.01 e in the median, and by about 0.3 e at most, in perchlorates, where our DFT code's match a calculation with all the electrons."}, "notes": ["A Bader charge is not an oxidation state: in a salt it's usually smaller, and in an alloy it also counts how the atoms share the space.", "Our own script averages the atoms' charges, and gives any maximum of the density on a bond between two like atoms of a non-metal or metalloid to those atoms.", "Electrons between the atoms, as in an electride, count as an atom's unless the density has a maximum there.", "The values leave out spin–orbit coupling."], "values": {"mean_charges_e": {"Y": 1.74, "C": -2.4, "Te": -1.38, "Se": -1.52}, "mean_basin_volumes_Å3": {"Y": 15.8, "C": 23.2, "Te": 38.1, "Se": 30.8}}, "structure": {"cell": {"a": 18.029, "b": 3.944, "c": 8.38, "beta": 105.98}, "sites": [["Y", "4i", 0.172, 0, 0.6392], ["Y", "4i", 0.1816, 0, 0.0519], ["Y", "4i", 0.4703, 0, 0.2437], ["C", "4i", 0.3296, 0, 0.164], ["Te", "2a", 0, 0, 0], ["Te", "4i", 0.342, 0, 0.6657], ["Se", "2c", 0, 0, 0.5]], "relaxed_in": "r²SCAN", "starting_structure": "a calculated one from the Alexandria database"}, "ground_state": {"method": "r²SCAN", "program": "our DFT code", "energy_above_hull_meV_per_atom": 0, "magnetic_order": "none"}, "run_times": {"this_property": ["Our DFT code, r²SCAN single point with Bader charges (12 atoms, 405 k-points): 19 s on 16 vCPUs (AMD EPYC)."]}}